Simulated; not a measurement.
{"formula": "Ni2Pd", "space_group": "I4/mmm", "property": "Bader charges", "method": {"name": "r²SCAN, with Bader's analysis of the density", "program": "our DFT code", "known_error": "In our tests on over 100 crystals, our DFT code's and VASP's mean charges of an element differed by 0.01 e in the median, and by about 0.3 e at most, in perchlorates, where our DFT code's match a calculation with all the electrons."}, "notes": ["A Bader charge is not an oxidation state: in a salt it's usually smaller, and in an alloy it also counts how the atoms share the space.", "Our own script averages the atoms' charges, and gives any maximum of the density on a bond between two like atoms of a non-metal or metalloid to those atoms.", "Electrons between the atoms, as in an electride, count as an atom's unless the density has a maximum there.", "The remaining notes are on the crystal's structure and ground state.", "r²SCAN can give a metal moments that are too large, or that the real one lacks, and can choose the wrong order."], "values": {"mean_charges_e": {"Ni": 0.13, "Pd": -0.26}, "mean_basin_volumes_Å3": {"Ni": 10.8, "Pd": 14.8}}, "structure": {"cell": {"a": 2.645, "c": 10.399}, "sites": [["Ni", "4e", 0, 0, 0.3229], ["Pd", "2a", 0, 0, 0]], "relaxed_in": "r²SCAN", "starting_structure": "a calculated one from the Alexandria database"}, "ground_state": {"method": "r²SCAN", "program": "our DFT code", "energy_above_hull_meV_per_atom": 47, "magnetic_order": "ferromagnetic"}, "run_times": {"this_property": ["Our DFT code, r²SCAN single point with Bader charges (3 atoms, 6,400 k-points, spin-polarised): 79 s on 4 vCPUs (AMD EPYC)."]}}